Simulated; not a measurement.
{"formula": "VFeP", "space_group": "P2_1/m", "property": "magnetic ground state among collinear orders", "method": {"name": "r²SCAN", "program": "dft", "known_error": "On metals of V to Ni other than oxides and halides in our tests, it told rightly whether a magnet has a net moment or is an antiferromagnet in 82 of 96, made strong magnets' net moments 14% too large on average, and gave moments to 13 of 22 that have no magnetic order. Its competing phases and elements may have used any of our builds. Put on one zero, their energies agreed within 0.13 meV per atom in nine of ten, but about one magnetic run in fifty ended in another state."}, "notes": ["The moments are spins alone, and a site's is that within a sphere whose radius is about 0.4 of its atom's shortest bond.", "A label such as V1 counts that element's sites, in the structure's order.", "r²SCAN puts the magnetic metals Cr, Fe and Co too low in energy beside many of their compounds, so one that has been made can seem unstable, most of all where that element is among its competing phases.", "Plain r²SCAN's moments in the antiferromagnetic metals that we tested were about right where the measured ones are large, but 1 to 2 μB too high where those are about 2 μB or less. Plain r²SCAN also gives moments, small or large, to many metals that have no magnetic order."], "caution": "Some of these results are doubtful; see the notes after them.", "values": {"magnetic_order": "antiferromagnetic", "kind_of_order_is_decided_in_this_method": true, "net_moment_μB_per_formula_unit": 0.0, "site_moments_μB": {"V1": [0.76, -0.76], "V2": [0.69, -0.69], "V3": [0.98, -0.98], "Fe1": [0.57, -0.57], "Fe2": [0.25, -0.25], "Fe3": [1.69, -1.69], "P2": [0.05, -0.05], "P3": [0.03, -0.03]}, "list_of_orders": [{"order": "the ground state's order (spins opposed in none of the Fe3–V2 pairs at 2.69 Å, none of the Fe3–V3 pairs at 2.70 Å, none of the Fe3–V1 pairs at 2.75 Å, all of the Fe3–V3 pairs at 2.95 Å, none of the V1–V2 pairs at 3.03 Å and none of the V2–V3 pairs at 3.09 Å)", "energy_meV_per_magnetic_atom": -35}, {"order": "spins opposed in none of the Fe3–V2 pairs at 2.69 Å, none of the Fe3–V3 pairs at 2.70 Å, none of the Fe3–V1 pairs at 2.75 Å, all of the Fe3–V3 pairs at 2.95 Å, all of the V1–V2 pairs at 3.03 Å and none of the V2–V3 pairs at 3.09 Å", "energy_meV_per_magnetic_atom": -30}, {"order": "spins opposed in half of the Fe3–V2 pairs at 2.69 Å (0.2 μB on only 1/3 of the V)", "energy_meV_per_magnetic_atom": -9.4}, {"order": "parallel spins (0.2 to 0.7 μB on V)", "energy_meV_per_magnetic_atom": 0}]}, "structure": {"cell": {"a": 5.857, "b": 3.481, "c": 10.12, "beta": 91.19}, "sites": [["V", "2e", 0.0274, 0.25, 0.2088], ["V", "2e", 0.5309, 0.25, 0.117], ["V", "2e", 0.6507, 0.25, 0.4159], ["Fe", "2e", 0.0059, 0.25, 0.5897], ["Fe", "2e", 0.1438, 0.25, 0.9603], ["Fe", "2e", 0.6354, 0.25, 0.707], ["P", "2e", 0.2289, 0.25, 0.4177], ["P", "2e", 0.2606, 0.25, 0.7526], ["P", "2e", 0.768, 0.25, 0.9207]], "relaxed_in": "r²SCAN", "starting_structure": "a calculated one from the Alexandria database"}, "ground_state": {"method": "r²SCAN", "program": "dft", "energy_above_hull_meV_per_atom": 22}, "notes_on_the_results": {"notes": ["By their coarse meshes of k-points, the list's energies can be several meV off.", "The crystal lies 22 meV per atom above another structure of this formula, one from the Materials Project in space group Pnma.", "Spins are parallel out to 2.50 Å, and opposed in all of the Fe1–Fe1 pairs at 2.51 Å and in none of the Fe1–V3 pairs at 2.66 Å. That leaves out the Fe atoms with smaller moments.", "This is the lowest state found from 81 collinear starts. The list's distances and energies, per magnetic atom, are from rougher runs with fewer k-points, on one structure close to the final one. With the two compared states relaxed and with the full k-points, this state lies 18.5 meV per magnetic atom below the state whose large V and Fe spins are parallel. The list leaves out further states, from −2.7 up. The atoms that count as magnetic here are all of the V and 2/3 of the Fe."]}}